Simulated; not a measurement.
{"title": "Ligand's substitution by a radical, on β-Si₃N₄(0001) with 6.0 NH₂ and 6.0 NH per nm²: first SiHCl₃ binds at N–H and loses Cl as HCl; and in this step the radical NH₂ replaces the grafted group's Cl, which leaves as a radical", "sort": "ligand's substitution by a radical", "process": "Steps of this sort occur in a plasma's half-cycle of atomic layer deposition. These molecules and this surface are one of many combinations that were calculated for comparison, and need not be a working process.", "equation": "N–SiHCl₂* + NH₂ → N–SiHCl(NH₂)* + Cl", "notation": "A star marks what is bound to the surface. The atoms before a grafted atom count the surface's hydrogens that its ligands have taken, and it may be bonded to more.", "surface": "β-Si₃N₄(0001) with 6.0 NH₂ and 6.0 NH per nm², carrying the product of N–H* + SiHCl₃ → N–SiHCl₂* + HCl. Its Si atom is bonded to one NH of the face's own", "molecules": ["SiHCl₃, trichlorosilane (TCS)", "NH₂, amino radical"], "series": [{"series": "on β-Si₃N₄(0001) with 6.0 NH₂ and 6.0 NH per nm²: first SiHL₃ binds at N–H and loses L as HL; and in this step the radical NH₂ replaces the grafted group's L, which leaves as a radical", "what_changes": "the ligand L", "here": "Cl"}, {"series": "on β-Si₃N₄(0001) with 6.0 NH₂ and 6.0 NH per nm²: first a precursor of Si binds at N–H and loses Cl as HCl; and in this step the radical NH₂ replaces the grafted group's Cl, which leaves as a radical", "what_changes": "the rest of the precursor", "here": "SiHCl₃"}, {"series": "on β-Si₃N₄(0001) with 6.0 NH₂ and 6.0 NH per nm²: first SiHCl₃ binds at N–H and loses Cl as HCl; and in this step the radical NH₂ replaces the grafted group's L, which leaves as a radical", "what_changes": "which ligand L reacts", "here": "Cl"}, {"series": "on β-Si₃N₄(0001) with 6.0 NH₂ and 6.0 NH per nm²: first SiHCl₃ binds at N–H and loses Cl as HCl; and in this step the radical R replaces the grafted group's Cl, which leaves as a radical", "what_changes": "the radical R", "here": "NH₂"}], "method": {"slab": "The slab was cut from the bulk crystal, with five atomic planes. Its lowest layers are held at the bulk's places, and their cut bonds are capped with H. Its top was annealed with the learned potential PET-MAD-S 1.6, and r²SCAN+rVV10 then chose among several forms. The cell has r²SCAN+rVV10's own lattice constants. The crystal's own narrow channels run straight through the slab, to its held back. For this record DFT relaxed all but the 60 held atoms of the slab's 162 (Si₄₆N₆₉H₄₅Cl₂), in a periodic cell of 13.16 by 13.16 Å at 120° (1.50 nm²) that is 27.5 Å high.", "dft": "Plane-wave PAW DFT in our DFT code, with a cutoff of 510 eV (around which the plane waves fade out), the Γ point alone, Gaussian smearing of 0.01 eV and a dipole correction. Each gas is one molecule in a box, at the same cutoff. Structures were converged on r²SCAN+rVV10's own forces, to 0.03 eV/Å unless a doubt says otherwise, by our optimiser, in which a learned potential only chooses the next point. Each energy is then a single point with a search for lower electronic states, magnetic ones included. The values in HSE06-D3(BJ), rev-vdW-DF2 and RPBE are such single points on r²SCAN+rVV10's structures, and not those methods' own minima or saddles. RPBE has no dispersion term, so can put a state that dispersion binds, as it does a large adsorbed molecule, far too high.", "search": "Paths were searched with the potential PET-MAD (PET-MAD-S 1.6, learned from r²SCAN without spin), with D3(BJ) added. From 2 choices of reacting atoms it relaxed 224 poses with the bonds half made, tried to climb from 35 of them to saddles, and drove the bonds from 20 other starts, and found 11 paths, repeats included. 2 of the lowest paths were then tried in DFT. The record gives one that runs downhill from the gas if there is one, and otherwise the lowest, preferring those without side reactions. Each saddle has a negative curvature in DFT, and was followed down on both sides. A lower path, or another reaction altogether, may exist. Any barrier between the gas and the path's start wasn't searched for in DFT.", "clusters": "A value “on a cluster” is the slab's in HSE06-D3(BJ), plus the named method's less HSE06-D3(BJ)'s on H5Cl2N2Si, which is cut from each structure around the reacting atoms, with H on its 1 cut bonds. A gas is its own cluster. Those runs are our DFT code's, all-electron and scalar-relativistic, with the functionals in x2c-TZVPPall with added diffuse functions, and with no counterpoise correction. CCSD(T) is on restricted Hartree–Fock orbitals, with a frozen core and frozen natural orbitals, in x2c-TZVPPall, and MP2 adds the step to x2c-QZVPPall with diffuse functions, without extrapolating. Whatever the cluster leaves out, such as most of a molecule's binding by dispersion, stays the hybrid's. As a test of the cut, the change from r²SCAN+rVV10 to HSE06-D3(BJ) in the reaction energy differs by 0.03 eV between cluster and slab, or 14% of that value.", "zero_point_terms": "They are harmonic, from the vibrations of 9 atoms at and around the reacting bonds, with all the others held. Each is for r²SCAN+rVV10's own states, and needn't suit a method whose value is between others.", "warnings": "The optimiser's points go through the program's interface for dynamics, which can warn of a trajectory's energy whenever the search jumps to an unrelated structure. A real change of electronic state at a given structure shows against its single point, and is then listed as a doubt."}, "known_errors": ["This sort of step hasn't been checked against measurements. Where 17 of our saddles' energies from the gas were set against experiments, mostly for small molecules on silicon and metals, r²SCAN+rVV10 was off by 0.38 eV on average (70% of their mean size), and too low in 16. On the same structures the error was 0.30 eV (55%) in rev-vdW-DF2, 0.28 eV (51%) in RPBE.", "In 97 random steps of this kind, searched with one potential, a second search with twice the tries found a path more than 0.1 eV lower, or one with no barrier, in 16, where barriers averaged 0.9 eV. Three slower ones hadn't ended, and neither search can find a mechanism that wasn't among its routes.", "On our structures, mostly of non-metals, VASP's single points repeated 133 of r²SCAN+rVV10's barriers to 0.008 eV on average (1% of their mean size), and 159 reaction energies to 0.012 eV (1%). A finer k-mesh moved such values by under 0.01 eV on average (under 1%), and by 0.17 eV at most.", "Energies are electronic ones, extrapolated to no smearing, with no zero-point, thermal or entropy terms and no spin–orbit coupling. They hold for this slab and coverage, and the slab's size wasn't varied for this case."], "doubts": ["Some of these results are doubtful; see the notes after them."], "reacting_bonds": {"site_and_mechanism": "at the grafted Si", "bonds_to_form": ["Si159–N163"], "bonds_to_break": ["Si159–Cl162"]}, "outcome": "One saddle was found on the path. The path's largest rise is from the path's end to the products apart.", "values": [{"quantity": "barrier", "definition": "The energy of the saddle less that of the adsorbed complex. The path itself starts 0.88 eV above the latter, and no barrier between those two was calculated.", "eV": null}, {"quantity": "saddle's energy from the gas", "definition": "The energy of the saddle less that of the reactants apart. It's negative where the saddle lies below the gas's level.", "eV": {"r²SCAN+rVV10": 0.11, "CCSD(T) on a cluster": 0.3, "HSE06-D3(BJ)": 0.18, "rev-vdW-DF2": -0.02, "RPBE": 0.39, "ωB97M-V on a cluster": 0.22}, "agreement": "The slab's 3 methods with dispersion lie on both sides of zero, and span 0.20 eV, or 182% of r²SCAN+rVV10's value. RPBE, without dispersion, has the same sign as r²SCAN+rVV10.", "zero_point_term_to_add_eV": {"r²SCAN+rVV10": 0.12}}, {"quantity": "reverse barrier", "definition": "The energy of the saddle less that of the path's end.", "eV": {"r²SCAN+rVV10": 1.14, "CCSD(T) on a cluster": null, "HSE06-D3(BJ)": 0.66, "rev-vdW-DF2": 1.3, "RPBE": 1.16, "ωB97M-V on a cluster": null}, "agreement": "The slab's 3 methods with dispersion span 0.64 eV, or 56% of r²SCAN+rVV10's value.", "zero_point_term_to_add_eV": {"r²SCAN+rVV10": -0.07}}, {"quantity": "largest rise", "definition": "Each method's own largest rise from one state to a later one, between the reactants and the products, among the states that it calculated. In r²SCAN+rVV10 it's from the path's end to the products apart. In RPBE it would be the barrier, and is left out.", "eV": {"r²SCAN+rVV10": 1.26, "CCSD(T) on a cluster": null, "HSE06-D3(BJ)": 0.65, "rev-vdW-DF2": 1.43, "RPBE": null, "ωB97M-V on a cluster": null}, "agreement": "The slab's 3 methods with dispersion span 0.78 eV, or 62% of r²SCAN+rVV10's value.", "zero_point_term_to_add_eV": {"r²SCAN+rVV10": -0.03}}, {"quantity": "adsorption energy, with the surface already a radical", "definition": "The energy of the adsorbed complex less that of the reactants apart. In that state the surface already has unpaired spins, so the gas isn't merely adsorbed. Only places near the reacting sites were searched.", "eV": null}, {"quantity": "reaction energy", "definition": "The energy of the products apart less that of the reactants apart. It's negative where the step releases energy. The surface after was relaxed from this path's end, and may not be in its lowest form.", "eV": {"r²SCAN+rVV10": 0.23, "CCSD(T) on a cluster": 0.04, "HSE06-D3(BJ)": 0.16, "rev-vdW-DF2": 0.11, "RPBE": 0.21, "ωB97M-V on a cluster": 0.09}, "agreement": "The slab's 3 methods with dispersion agree on the sign, and span 0.12 eV, or 52% of r²SCAN+rVV10's value. RPBE, without dispersion, has the same sign as r²SCAN+rVV10.", "zero_point_term_to_add_eV": {"r²SCAN+rVV10": 0.16}}, {"quantity": "reaction energy before anything leaves", "definition": "The energy of the path's end less that of the reactants apart.", "eV": {"r²SCAN+rVV10": -1.03, "CCSD(T) on a cluster": null, "HSE06-D3(BJ)": -0.49, "rev-vdW-DF2": -1.32, "RPBE": -0.78, "ωB97M-V on a cluster": null}, "agreement": "The slab's 3 methods with dispersion agree on the sign, and span 0.83 eV, or 81% of r²SCAN+rVV10's value. RPBE, without dispersion, has the same sign as r²SCAN+rVV10.", "zero_point_term_to_add_eV": {"r²SCAN+rVV10": 0.19}}, {"quantity": "desorption energy of what leaves", "definition": "The energy of the products apart less that of the path's end. It includes the surface's relaxation afterwards, and no barrier to it was searched for.", "eV": {"r²SCAN+rVV10": 1.26, "CCSD(T) on a cluster": null, "HSE06-D3(BJ)": 0.65, "rev-vdW-DF2": 1.43, "RPBE": 0.98, "ωB97M-V on a cluster": null}, "agreement": "The slab's 3 methods with dispersion agree on the sign, and span 0.78 eV, or 62% of r²SCAN+rVV10's value. RPBE, without dispersion, has the same sign as r²SCAN+rVV10.", "zero_point_term_to_add_eV": {"r²SCAN+rVV10": -0.03}}], "notes": ["Where two minima follow each other on the path, the saddle between them wasn't located. They can differ in conformation or in bonding.", "A separate search over sites and conformers found no product of this equation alone that lies more than 0.05 eV below this path's.", "In the potential, 10 of the 11 paths that were found reached the product with no saddle.", "CCSD(T) on a cluster gave no energy for the path's end and the adsorbed complex. A closed shell or a doublet on the cluster can't stand for the slab's spin.", "HSE06-D3(BJ)'s values, and those on a cluster that build on them, are less sure, since the program warned of the path's end and the adsorbed complex (gap may close).", "ωB97M-V on a cluster gave no energy for the path's end and the adsorbed complex. A closed shell or a doublet on the cluster can't stand for the slab's spin."], "states": {"about": "All of these are r²SCAN+rVV10's, unless a key names another method. An atom's number is its place in the cell, and a bonded neighbour is any atom within about 1.3 times the sum of the covalent radii, which at a saddle can be a mere contact. Energies count from the surface before the step, with any arriving gas far away. An imaginary wavenumber is from DFT's curvature along a direction that the optimiser's model gave, so its size is a lower limit. Stiff vibrations are the harmonic ones above 1300 cm⁻¹, of the atoms around the reacting bonds alone. Atoms' moments are Hirshfeld's. A slab's gap and edges are those of the whole thin slab at its k-points, surface states and underside included, so they aren't the material's own. Where a molecule has no bound empty level, its LUMO is a state of its box. The dipole is the whole cell's, and is positive where its positive end is on top.", "in_order": [{"state": "the surface before the step", "is": "a minimum", "lengths_Å": {"Si159–Cl162": 2.05}, "stiff_vibrations_per_cm": [2261, 3218], "bonded_neighbours_Å": {"Si159": "H160 1.47, N134 1.67, Cl162 2.05, Cl161 2.07", "Cl162": "Si159 2.05"}, "bader_charges_e": {"Si159": 3.03, "Cl162": -0.79}, "gap_eV": {"r²SCAN+rVV10": 4.06, "HSE06-D3(BJ)": 4.57}, "band_edges_from_the_vacuum_eV": {"r²SCAN+rVV10": {"highest_filled": -4.85, "lowest_empty": -0.79}, "HSE06-D3(BJ)": {"highest_filled": -5.44, "lowest_empty": -0.88}}, "dipole_e_Å": 0.26}, {"state": "the arriving gas", "is": "a molecule of NH₂", "stiff_vibrations_per_cm": [1533, 3361, 3453], "bonded_neighbours_Å": {"N163": "H164 1.03, H165 1.03"}, "bader_charges_e": {"N163": -0.67}, "moments_muB": {"molecule": 1.0, "N163": 0.9}, "homo_lumo_gap_eV": {"r²SCAN+rVV10": 3.94, "HSE06-D3(BJ)": 5.17}}, {"state": "the adsorbed complex", "is": "a minimum off the path, the lowest that was found with the gas whole, which may lie at another site", "energy_eV": -1.02, "lengths_Å": {"N163–Si159": 1.73, "H164–Si159": 2.33}, "stiff_vibrations_per_cm": [1556, 2267, 3468, 3530, 3629], "bonded_neighbours_Å": {"Si159": "H160 1.47, N163 1.73, N134 1.73, Cl162 2.21, Cl161 2.57", "N163": "H165 1.01, H164 1.01, Si159 1.73", "H164": "N163 1.01"}, "bader_charges_e": {"Si159": 3.04, "N163": -1.57, "H164": 0.4, "sum over the atoms from the gas": -0.79}, "moments_muB": {"cell": 1.0}, "gap_eV": {"r²SCAN+rVV10": 0.03, "HSE06-D3(BJ)": 0.22}, "dipole_e_Å": -0.78}, {"state": "the path's start", "is": "a minimum", "energy_eV": -0.14, "lengths_Å": {"Si159–N163": 3.42, "Si159–Cl162": 2.06}}, {"state": "intermediate 1", "is": "a minimum", "energy_eV": -0.13, "lengths_Å": {"Si159–N163": 3.35, "Si159–Cl162": 2.06}}, {"state": "the saddle", "is": "a saddle", "energy_eV": 0.11, "lengths_Å": {"Si159–N163": 2.22, "Si159–Cl162": 2.09}, "angles_deg": {"Cl162–Si159–N163": 83}, "imaginary_wavenumber_per_cm": 110, "stiff_vibrations_per_cm": [1517, 2260, 3336, 3409, 3531], "bonded_neighbours_Å": {"Si159": "H160 1.47, N134 1.70, N163 2.22, Cl162 2.09, Cl161 2.15", "Cl162": "Si159 2.09", "N163": "H165 1.02, H164 1.02, Si159 2.22"}, "bader_charges_e": {"Si159": 3.02, "Cl162": -0.79, "N163": -0.84}, "moments_muB": {"cell": 1.0, "N163": 0.75, "Cl161": 0.17}, "gap_eV": {"r²SCAN+rVV10": 0.09, "HSE06-D3(BJ)": 1.03}, "dipole_e_Å": 0.88}, {"state": "the path's end", "is": "a minimum", "energy_eV": -1.03, "lengths_Å": {"Si159–N163": 1.7, "Si159–Cl162": 3.55}, "stiff_vibrations_per_cm": [1567, 2239, 3415, 3445, 3588], "bonded_neighbours_Å": {"Si159": "H160 1.48, N163 1.70, N134 1.71, Cl161 2.09", "Cl162": "none", "N163": "H164 1.01, H165 1.02, Si159 1.70"}, "bader_charges_e": {"Si159": 3.08, "Cl162": -0.71, "N163": -1.6}, "moments_muB": {"cell": 1.0, "Cl162": 0.13, "N141": 0.12}, "gap_eV": {"r²SCAN+rVV10": 0.02, "HSE06-D3(BJ)": 0.12}, "dipole_e_Å": -0.67}, {"state": "the surface after the step", "is": "a minimum", "lengths_Å": {"Si159–N163": 1.71}, "stiff_vibrations_per_cm": [1585, 2230, 3344, 3512, 3613], "bonded_neighbours_Å": {"Si159": "H160 1.48, N134 1.69, N163 1.71, Cl161 2.09", "N163": "H164 1.01, H165 1.01, Si159 1.71"}, "bader_charges_e": {"Si159": 3.08, "N163": -1.57}, "gap_eV": {"r²SCAN+rVV10": 3.92, "HSE06-D3(BJ)": 4.42}, "band_edges_from_the_vacuum_eV": {"r²SCAN+rVV10": {"highest_filled": -4.64, "lowest_empty": -0.72}, "HSE06-D3(BJ)": {"highest_filled": -5.24, "lowest_empty": -0.82}}, "dipole_e_Å": 0.43}, {"state": "the leaving gas", "is": "an atom of Cl", "bonded_neighbours_Å": {"Cl162": "none"}, "bader_charges_e": {"Cl162": 0.0}, "moments_muB": {"molecule": 1.0, "Cl162": 1.0}}]}, "structures": {"about": "Positions in Å of the reacting groups and the atoms that hold them, with the vacuum along +z. The slab is periodic in its plane, so two bonded atoms may be printed a cell apart. The minima and saddles are r²SCAN+rVV10's.", "the path's start": "N134 1.98 8.88 14.39; Si159 2.26 9.33 15.98; H160 3.32 10.34 16.15; Cl161 0.59 10.13 16.93; Cl162 2.79 7.65 17.04; N163 3.22 10.69 18.96; H164 2.35 11.11 19.31; H165 3.14 9.72 19.27", "the saddle": "N134 1.98 8.89 14.41; Si159 2.27 9.29 16.04; H160 3.29 10.35 15.98; Cl161 0.35 9.99 16.71; Cl162 2.76 7.39 16.77; N163 2.43 9.84 18.19; H164 2.42 10.82 18.48; H165 1.99 9.28 18.92", "the path's end": "N134 2.00 9.03 14.49; Si159 2.14 9.74 16.05; H160 2.18 11.21 15.97; Cl161 0.36 9.38 17.08; Cl162 2.53 6.23 16.36; N163 3.55 9.25 16.85; H164 3.75 9.68 17.74; H165 3.65 8.24 16.93"}, "notes_on_the_results": {"doubts": ["The path's start lies 0.88 eV above the adsorbed complex. No path up to it was converged, so a higher saddle may lie there. Or a much easier way may start from that complex.", "In the adsorbed complex the surface's own atoms have moments of 0.9 μB in all, where they had almost none. So an electron has already passed, or a bond has opened, and any value that counts from that state isn't from the unreacted gas.", "One of the potential's lowest adsorbed complexes reacted as DFT relaxed it, by this step or another, so there may be a way with no barrier, or a deeper well before the saddle."]}, "run_times": ["search for the lowest product with the learned potential PET-MAD and D3(BJ), 2 runs (164 to 165 atoms): 471 to 729 s each on 16 vCPUs (AMD EPYC, Intel Xeon).", "first guesses at the step's saddles with the learned potential PET-MAD and D3(BJ) (164 atoms): 552 s on 16 vCPUs (Intel Xeon).", "relaxations with a learned potential, and not DFT (162 atoms): 59 s on one shared H100.", "checks of the proposed structures with the learned potential PET-MAD and D3(BJ) (164 atoms): 31 s on 8 vCPUs (AMD EPYC).", "r²SCAN+rVV10 relaxation in our DFT code, with the learned potential PET-MAD choosing the steps, 12 runs (159 to 165 atoms): 33 to 421 s each on 16 vCPUs (AMD EPYC, Intel Xeon).", "r²SCAN+rVV10 single point in our DFT code, with a search for lower electronic states, 16 runs (159 to 165 atoms): 44 to 384 s each on 16 vCPUs (AMD EPYC, Intel Xeon, Intel Xeon 6975P-C, Intel Xeon Platinum 8259CL).", "r²SCAN+rVV10 relaxation of a molecule in our DFT code, with the learned potential PET-MAD choosing the steps, 3 runs (1 to 5 atoms): 20 to 79 s each on 8 vCPUs (AMD EPYC).", "r²SCAN+rVV10 single point of a molecule in our DFT code, with a search for lower electronic states, 3 runs (1 to 5 atoms): 20 to 112 s each on 8 vCPUs (AMD EPYC).", "search for the step's paths with the learned potential PET-MAD and D3(BJ) (165 atoms): 4,353 s on 16 vCPUs (AMD EPYC).", "r²SCAN+rVV10 search for saddles and their ends in our DFT code, with the learned potential PET-MAD choosing the steps (165 atoms): 8,754 s on 16 vCPUs (AMD EPYC).", "rev-vdW-DF2 single point of a molecule in our DFT code, with a search for lower electronic states, 2 runs (1 to 3 atoms): 13 to 89 s each on 8 vCPUs (AMD EPYC).", "RPBE single point of a molecule in our DFT code, with a search for lower electronic states, 2 runs (1 to 3 atoms): 11 to 29 s each on 8 vCPUs (AMD EPYC).", "HSE06-D3(BJ) single point of a molecule in our DFT code, with a search for lower electronic states, 2 runs (1 to 3 atoms): 11 to 28 s each on 8 vCPUs (AMD EPYC).", "rev-vdW-DF2 single point in our DFT code, with a search for lower electronic states (162 atoms): 59 s on 16 vCPUs (AMD EPYC).", "RPBE single point in our DFT code, with a search for lower electronic states (162 atoms): 53 s on 16 vCPUs (Intel Xeon).", "HSE06-D3(BJ) single point in our DFT code, with a search for lower electronic states (162 atoms): 18 s on one H100.", "rev-vdW-DF2 single points on 4 structures in our DFT code, with a search for lower electronic states (165 atoms): 1,879 s on 16 vCPUs (Intel Xeon).", "RPBE single points on 4 structures in our DFT code, with a search for lower electronic states (165 atoms): 468 s on 16 vCPUs (Intel Xeon).", "HSE06-D3(BJ) single points on 4 structures in our DFT code, with a search for lower electronic states (165 atoms): 71 s on one H100.", "r²SCAN+rVV10 force constants by finite differences in our DFT code, 5 runs (162 to 165 atoms): 284 to 2,856 s each on 16 vCPUs (AMD EPYC, Intel Xeon).", "r²SCAN+rVV10 force constants by finite differences in our DFT code, 2 runs (1 to 3 atoms): 62 to 75 s each on 8 vCPUs (AMD EPYC).", "single points of a molecule or a capped cluster in HSE06-D3(BJ), ωB97M-V, r²SCAN+rVV10, in a triple-zeta basis, in our DFT code, 5 runs (1 to 10 atoms): 3 to 7 s each on 8 vCPUs (AMD EPYC).", "CCSD(T) of a molecule or a capped cluster in a triple-zeta basis, with MP2 in a quadruple-zeta one, in our DFT code, 5 runs (1 to 10 atoms): 4 to 213 s each on 8 vCPUs (AMD EPYC)."]}